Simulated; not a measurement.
{"formula": "La2ScHfPt2", "space_group": "Ibam", "property": "electric field gradients and quadrupole couplings", "method": {"name": "r²SCAN", "program": "dft", "known_error": "These runs use's own PAW data, which differ from the ground state's."}, "notes": ["The gradients are for atoms at rest. Vzz is the tensor's principal value of largest size. A coupling is the size of eQVzz/h, for the isotope's tabulated quadrupole moment Q (Stone, IAEA, INDC(NDS)-0833, 2021).", "Spin–orbit coupling is left out, which can move the gradients at and beside Hf and Pt. In our tests it moved some heavy elements' by next to nothing, and Bi's in Bi₂Se₃ by over half.", "We haven't compared a gradient at Pt with measurement, so the known error doesn't cover it."], "caution": "Some of these results are doubtful; see the notes after them.", "structure": {"cell": {"a": 6.636, "b": 13.738, "c": 6.626}, "sites": [["La", "8j", 0.2472, 0.1894, 0], ["Sc", "4a", 0, 0, 0.25], ["Hf", "4b", 0.5, 0, 0.25], ["Pt", "8j", 0.2417, 0.4003, 0]], "relaxed_in": "r²SCAN", "starting_structure": "a calculated one from the Alexandria database"}, "values": {"sites": {"La": {"Vzz_1e21_V_per_m2": 1.7, "asymmetry": 0.54, "isotope": "139La", "quadrupole_coupling_size_MHz": 8.47, "highest_NQR_line_MHz": 1.76}, "Sc": {"Vzz_1e21_V_per_m2": 2.29, "asymmetry": 0.36, "isotope": "45Sc", "quadrupole_coupling_size_MHz": 12.2, "highest_NQR_line_MHz": 2.57}, "Hf": {"Vzz_1e21_V_per_m2": 12.5, "asymmetry": 0.32, "isotope": "177Hf", "quadrupole_coupling_size_MHz": 1022, "highest_NQR_line_MHz": 217}, "Pt": {"Vzz_1e21_V_per_m2": 13.4, "asymmetry": 0.11, "Vzz_axis": "towards a neighbouring La"}}}, "ground_state": {"method": "r²SCAN", "program": "dft", "energy_above_hull_meV_per_atom": 0, "magnetic_order": "none"}, "notes_on_the_results": {"notes": ["Among the atoms of Pt, Vzz lies along 2 different directions.", "By Löwdin's projections in the DFT code, Pt's d orbitals hold 8.88 electrons, and dxy + dx²−y² − (dxz + dyz)/2 − dz² is 0.00, with z along the axis of Vzz. These counts move charge from anions to cations, so they compare only between sites with like neighbours, and to about 0.03 electron. A positive imbalance makes Vzz more positive, but uneven p orbitals, which aren't counted, often outweigh it.", "The gradient at Pt is what is left of large parts that cancel.", "At La, Sc and Hf, a coarser mesh of k-points may change the gradient by up to a quarter, or by 0.04 × 10²¹ V/m² where it is small."]}, "run_times": {"this_property": ["r²SCAN single point with electric field gradients (12 atoms, 600 k-points): 2.8 min on 4 vCPUs (Intel Xeon).", "r²SCAN single point with electric field gradients on a coarser k-mesh as a check (12 atoms, 288 k-points): 40 s on 4 vCPUs (Intel Xeon).", "r²SCAN single point (12 atoms, 288 k-points): 22 s on 16 vCPUs (AMD EPYC).", "Together these used 20 vCPU-minutes."]}}